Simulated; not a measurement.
{"formula": "Rb3La3PuS8", "space_group": "R-3m", "property": "effective masses", "method": {"name": "r²SCAN+rVV10 without spin–orbit coupling or phonons, as the bare bands' conductivity masses, averaged over each edge's carriers at 300 K", "program": "The DFT code and BoltzTraP2 26.3.1", "known_error": "We have no test on magnets or on bands as narrow as its electrons', whose masses depend strongly on the functional, and whose real carriers often hop as small polarons."}, "notes": ["A carrier's mass is the harmonic mean over directions.", "The distance to the next band is the least at one k-point, among the states within 0.1 eV of the edge.", "The masses are averaged over magnetic domains.", "A density-of-states mass is that of one band with both spins which would hold as many carriers.", "The moments are held in their order, which a real crystal may have lost at 300 K. Another order, even of nearly the same energy, can halve or double a heavy mass.", "Values are capped at 50 mₑ. A heavier mass is only rough, and the interpolation's noise can make it far too light.", "In reality an actinide's 5f bands are much changed by spin–orbit coupling and by correlation, which are left out, so the figures for any edge that is made of them are only a rough guide.", "Coordinates of k are in the reciprocal axes of the conventional cell.", "The remaining notes are on the crystal's structure and ground state.", "A partly filled 5f shell has several states in r²SCAN, and a calculation can end in one that is up to 0.1 eV per atom above the lowest, with another gap and another ranking of the magnetic orders.", "r²SCAN puts the filled 5f levels of plutonium too high and the empty ones too low, so the real gap may be much wider than r²SCAN's.", "r²SCAN+rVV10 can choose the wrong magnetic order, or give one to a crystal that really has none."], "caution": "Some of these results are doubtful; see the notes after them.", "values": {"electron_mass_mₑ": 18, "electron_masses_by_direction_mₑ": {"in the ab plane": 12, "along c": "over 50"}, "electron_density_of_states_mass_mₑ": 8.6, "effective_density_of_conduction_states_at_300_K_per_cm3": 6.3e+20, "conduction_bottom_at": "zone-boundary point k = (0, 0.5, 1)", "distance_to_the_next_conduction_band_of_its_spin_eV": 0.1, "distance_to_the_conduction_bottom_of_the_other_spin_eV": 1.12, "hole_mass_mₑ": 2.1, "hole_masses_by_direction_mₑ": {"in the ab plane": 1.5, "along c": 12}, "hole_density_of_states_mass_mₑ": 2.0, "effective_density_of_valence_states_at_300_K_per_cm3": 6.9e+19, "valence_top_at": "Γ", "distance_to_the_next_valence_band_of_its_spin_eV": 0.0, "distance_to_the_valence_top_of_the_other_spin_eV": 0.52}, "structure": {"cell": {"a": 8.46, "c": 23.015}, "sites": [["Rb", "9d", 0.5, 0, 0.5], ["La", "9e", 0.5, 0, 0], ["Pu", "3a", 0, 0, 0], ["S", "6c", 0, 0, 0.2665], ["S", "18h", 0.1569, 0.8431, 0.0631]], "relaxed_in": "r²SCAN+rVV10", "starting_structure": "a calculated one from the Alexandria database"}, "ground_state": {"method": "r²SCAN+rVV10", "program": "dft", "energy_above_hull_meV_per_atom": 31, "magnetic_order": "ferromagnetic", "kind_of_order_is_decided_in_this_method": false}, "notes_on_the_results": {"notes": ["Electrons, whose edge lies at the zone-boundary point k = (0, 0.5, 1): 12.5 mₑ in the ab plane and 190 along c, with a harmonic mean of 18.1. Their density-of-states mass, that of one band with both spins which would hold as many carriers as all their valleys do, is 8.62 mₑ. At the edge's own wavevector, the next band of its spin lies 0.15 eV higher. Among the states within 0.1 eV of the edge, that vertical distance falls to about 0.10 eV. The other spin's edge lies about 1.12 eV higher.", "The gap of these bands, 0.91 eV, is well under HSE06's, 2.05, so their edges may be other states than the real ones, or have other shapes.", "The remaining notes are on the crystal's structure and ground state.", "The ground state's moments on plutonium are the spins alone, without the orbital moments that spin–orbit coupling brings. The real moments on plutonium, and their order, may be quite different, or they may vanish.", "The magnetic order is undecided, since the lowest states are too close to rank with confidence.", "The gap depends on the order: in r²SCAN+rVV10 and on the same k-points, another state, with opposed spins and no net moment, has a gap that is 0.09 eV wider."]}, "run_times": {"this_property": ["r²SCAN+rVV10 single point with band energies, 6 runs (15 atoms, 84 k-points, spin-polarised): from 1.9 min (bands at 20 k-points) to 3.2 min (bands at 320 k-points) on 16 vCPUs, summing to 15 min.", "BoltzTraP2, band interpolation and Boltzmann transport (15 atoms, 7 bands, 549 irreducible k-points): 14 s on 4 vCPUs (AMD EPYC).", "Together these used 4.0 vCPU-hours."]}}